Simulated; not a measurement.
{"formula": "Y6Cu2Ga", "space_group": "Immm", "property": "relaxed structure and formation energy", "method": {"name": "r²SCAN", "program": "dft", "known_error": "On alloys and other crystals with few anions or none in our tests, it missed measured formation enthalpies by 0.05 eV per atom and volumes by 1.5% on average. Its competing phases and elements may have used any of our builds. Put on one zero, their energies agreed within 0.13 meV per atom in nine of ten, but about one magnetic run in fifty ended in another state."}, "notes": ["A learned potential took the relaxation's first steps, and DFT finished it. No distortion of lower symmetry was looked for, except any that an order of spins or orbitals brings, so the crystal may be unstable against one.", "The hull is built from a list of measured and predicted phases of these elements, in the same method. Most of those were relaxed by a learned potential and then loosely by DFT, which in a few left the potential's cell as it was.", "In our tests the cohesive energies of 22 transition metals missed by 0.4 eV per atom on average, and a compound carries its elements' errors in proportion.", "The states at the Fermi level are averaged over about 0.1 eV.", "A label such as Y1 counts that element's sites, in the structure's order.", "The formation energy is relative to hcp Y (ferromagnetic in r²SCAN, unlike the real metal; the moments lower that metal by about 40 meV per Y atom), fcc Cu and α-Ga.", "Our list of phases has no other structure of this formula, so none was compared."], "values": {"formation_energy_eV_per_atom": -0.262, "energy_above_hull_meV_per_atom": 27, "cohesive_energy_eV_per_atom": 4.19, "band_gap_eV": 0.0, "states_at_fermi_level_per_eV_per_atom": 0.75, "unenhanced_sommerfeld_coefficient_mJ_per_K2_per_mol_of_atoms": 1.76, "density_g_per_cm3": 5.23, "volume_Å3_per_atom": 25.77, "magnetic_order": "none", "dimensions_of_bonding": 3, "is_polar": false, "nearest_neighbours_Å": {"Cu–Cu": 2.38, "Y–Cu": 2.77, "Y–Ga": 3.04}, "neighbours": {"Y1": "2 Cu at 2.83 and 3.37 Å, 2 Ga at 3.04 and 3.21 Å and 8 Y at 3.54 to 3.62 Å", "Y2": "3 Cu (1 at 2.77 and 2 at 2.96 Å), 1 Ga at 3.36 Å and 10 Y at 3.49 to 3.73 Å", "Y3": "3 Cu (2 at 2.98 and 1 at 3.06 Å), 2 Ga at 3.15 and 3.78 Å and 9 Y at 3.53 to 3.73 Å", "Cu1": "8 Y (2 at 2.83, 4 at 2.96 and 2 at 3.06 Å), 1 Cu at 3.10 Å and 1 Ga at 3.37 Å", "Cu2": "1 Cu at 2.38 Å and 8 Y (2 at 2.77, 4 at 2.98 and 2 at 3.37 Å)", "Ga1": "12 Y (4 at 3.21, 4 at 3.36 and 4 at 3.78 Å) [icosahedron]", "Ga2": "8 Y (4 at 3.04 and 4 at 3.15 Å) and 2 Cu at 3.37 Å"}, "lowest_mixture_of_other_formulas": [{"formula": "YCu", "space_group": "Pnma", "share_of_atoms": 0.444, "formation_energy_eV_per_atom": -0.242, "structure_is_from": "the Materials Project"}, {"formula": "Y3Ga2", "space_group": "I4/mcm", "share_of_atoms": 0.278, "formation_energy_eV_per_atom": -0.653, "structure_is_from": "the Materials Project"}, {"formula": "Y", "share_of_atoms": 0.278}], "energy_above_that_mixture_meV_per_atom": 27}, "structure": {"cell": {"a": 9.392, "b": 9.84, "c": 10.038}, "sites": [["Y", "8l", 0, 0.3103, 0.2395], ["Y", "8m", 0.1938, 0, 0.1736], ["Y", "8n", 0.2775, 0.3204, 0], ["Cu", "4g", 0, 0.1576, 0], ["Cu", "4i", 0, 0, 0.3812], ["Ga", "2b", 0, 0.5, 0.5], ["Ga", "2d", 0.5, 0, 0.5]], "relaxed_in": "r²SCAN", "before_relaxation": {"source": "a calculated one from the Alexandria database", "space_group": "Immm", "cell": {"a": 9.422, "b": 9.806, "c": 10.078}, "sites": [["Y", "8l", 0, 0.3095, 0.2411], ["Y", "8m", 0.1964, 0, 0.1747], ["Y", "8n", 0.2758, 0.3196, 0], ["Cu", "4g", 0, 0.1563, 0], ["Cu", "4i", 0, 0, 0.3804], ["Ga", "2b", 0, 0.5, 0.5], ["Ga", "2d", 0.5, 0, 0.5]]}}, "notes_on_the_results": {"notes": ["No lower state came from starting with parallel or opposed spins. The relaxation ended with a net 0.42 μB in its cell of 18 atoms, which counts as only a trace, so the final run had no spin."]}, "run_times": {"relaxation_and_ground_state": ["The learned potential PET-MAD, first guess at the structure, which DFT may not use (18 atoms): 10 s on 4 vCPUs (Intel Xeon).", "r²SCAN single point, 2 runs (18 atoms): 23 s (96 k-points, light settings) and 28 s (3×3×3 k-mesh, spin-polarised) on 4 vCPUs (Intel Xeon).", "r²SCAN single point, 10 runs: from 10 s to 89 s (both of those: 18 atoms, 96 k-points, spin-polarised, light settings) on 16 vCPUs, summing to 6.0 min.", "r²SCAN relaxation (18 atoms, 96 k-points, spin-polarised, 6 steps): 66 s on 16 vCPUs (Intel Xeon).", "r²SCAN single point with band energies (18 atoms, 96 k-points, bands at 107 k-points): 37 s on 16 vCPUs (Intel Xeon).", "Together these used 2.1 vCPU-hours."]}}